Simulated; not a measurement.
{"formula": "C22H24N2O8", "space_group": "P-1", "property": "band gap under pressure", "method": {"name": "r²SCAN+rVV10, from cells of slightly less and more volume with the shape and atoms relaxed, at 0 K", "program": "dft", "known_error": "In our tests of r²SCAN on nine mostly stiff crystals without moments, the gap's dE/d ln V was on average 1.0 eV from the measured one and its dE/dP 7 meV per GPa, though a soft crystal's error per GPa can be many times that."}, "notes": ["Its molecules, chains or layers are only weakly bound to one another, so the modulus, and any slope per GPa, is rough.", "The remaining notes are on the crystal's structure and ground state.", "In a crystal of molecules, the gap in r²SCAN+rVV10 was typically 35 to 45% narrower than by G₀W₀ in our tests."], "values": {"gap_slope_with_pressure_meV_per_GPa": -104, "gap_slope_with_log_volume_eV": 1.25, "least_direct_gap_slope_with_log_volume_eV": 1.26, "hydrostatic_bulk_modulus_GPa": 12.0}, "structure": {"cell": {"a": 5.563, "b": 9.214, "c": 10.993, "alpha": 117.03, "beta": 95.55, "gamma": 86.04}, "sites": [["C", "2i", 0.0051, 0.1456, 0.3899], ["C", "2i", 0.1336, 0.6402, 0.8349], ["C", "2i", 0.1485, 0.7786, 0.9568], ["C", "2i", 0.2013, 0.8695, 0.5383], ["C", "2i", 0.2015, 0.7472, 0.388], ["C", "2i", 0.296, 0.6086, 0.7332], ["C", "2i", 0.3267, 0.894, 0.9824], ["C", "2i", 0.4098, 0.7788, 0.3244], ["C", "2i", 0.4414, 0.6572, 0.1794], ["C", "2i", 0.4732, 0.7153, 0.755], ["C", "2i", 0.4916, 0.8617, 0.8791], ["H", "2i", -0.0027, 0.5529, 0.817], ["H", "2i", 0.0259, 0.8023, 0.0351], ["H", "2i", 0.0301, 0.7532, 0.3324], ["H", "2i", 0.1316, 0.0547, 0.2103], ["H", "2i", 0.1948, 0.995, 0.5518], ["H", "2i", 0.2196, 0.6238, 0.3789], ["H", "2i", 0.2775, 0.4975, 0.6376], ["H", "2i", 0.3456, 0.4099, 0.9649], ["H", "2i", 0.3697, 0.8591, 0.5944], ["H", "2i", 0.3904, 0.8992, 0.3268], ["H", "2i", 0.3996, 0.3063, 0.3207], ["H", "2i", 0.4191, 0.2203, 0.6169], ["O", "2i", 0.0094, 0.9565, 0.7422], ["O", "2i", 0.1707, 0.2392, 0.4472], ["O", "2i", 0.3007, 0.5462, 0.1128], ["O", "2i", 0.3652, 0.32, 0.8688], ["N", "2i", 0.3397, 0.0312, 0.1008]], "relaxed_in": "r²SCAN+rVV10", "starting_structure": "a measured one from the Crystallography Open Database"}, "ground_state": {"method": "r²SCAN+rVV10", "program": "dft", "energy_above_hull_meV_per_atom": 156, "band_gap_eV": 2.05, "magnetic_order": "none"}, "notes_on_the_results": {"notes": ["With 2% less and more volume (steps of 0.02 in ln V), and the shape and atoms relaxed, the pressure changes by +0.26 and −0.22 GPa, which is a bulk modulus of 12.0 GPa. Each 1% of volume changes a by 0.37%, b by 0.49% and c by 0.17%, and the angles too.", "The r²SCAN+rVV10 gap changes by −25 meV when squeezed and by +25 meV when stretched, so dE/d ln V is 1.25 eV and dE/dP is −104.3 meV per GPa.", "The gap stays direct, so the least direct gap has nearly the same slope.", "The remaining notes are on the crystal's structure and ground state.", "Its volume ends 9% smaller and its cell's b ends 8% shorter than in the measured structure from which it began. The calculation leaves out thermal and zero-point expansion."]}, "run_times": {"this_property": ["r²SCAN+rVV10 relaxation in a fixed cell, 11 runs (56 atoms, 84 k-points): from 23 s (1 step) to 1.8 min (10 steps) on 16 vCPUs, summing to 11 min.", "r²SCAN+rVV10 single point with band energies, 3 runs (56 atoms, 24 k-points): from 15 s (bands at 47 k-points) to 26 s (bands at 80 k-points) on 16 vCPUs (Intel Xeon), summing to 58 s.", "Together these used 3.2 vCPU-hours."]}}